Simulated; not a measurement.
{"material": "amorphous Hf₅₆Al₂₄Y₂₀ oxynitride with 17% N", "nominal_atomic_percent": {"Al": 9.09, "Hf": 21.21, "N": 10.56, "O": 51.57, "Y": 7.57}, "how_its_cells_were_made": "The learned potential PET-MAD-S 1.6 cooled 6 melts of about 100 atoms (starting temperature 4400 to 4500 K) at 97 to 99 K/ps, with its pressure corrected to DFT's, to 45% of their starting temperature, and then to 300 K in a few ps. VASP, in r²SCAN+rVV10 without spin, then relaxed each glass's atoms and volume at 0 K. Springs kept the hot anions from pairing. So fast a quench leaves more disorder than a real glass has, and the composition may really crystallise or unmix.", "cell": "Number 5 of 6. One cell's values scatter about the glass's.", "atoms_in_the_cell": {"Al": 9, "Hf": 21, "N": 11, "O": 51, "Y": 8}, "structure": {"method": "A learned potential's quench, last relaxed in r²SCAN+rVV10 by our DFT code.", "cubic_cell_side_angstrom": 10.952, "positions_angstrom": {"Al": [[10.93, 10.15, 2.29], [5.08, 7.22, 8.83], [3.23, 6.89, 0.66], [5.16, 1.43, 0.69], [7.96, 4.48, 0.11], [6.33, 1.17, 7.13], [0.87, 0.23, 10.51], [7.01, 5.36, 3.24], [5.26, 4.92, 0.38]], "Hf": [[5.35, 6.39, 5.6], [1.81, 7.75, 3.7], [6.36, 9.72, 10.17], [9.53, 9.24, 10.26], [2.59, 5.59, 6.74], [3.73, 10.54, 8.89], [4.06, 9.81, 5.89], [10.65, 3.5, 10.6], [8.14, 2.18, 2.45], [0.8, 2.44, 2.32], [6.2, 10.56, 2.89], [3.79, 9.65, 0.85], [5.63, 3.63, 8.88], [3.0, 0.56, 3.62], [7.18, 8.83, 6.95], [8.23, 1.82, 9.75], [9.25, 8.22, 3.64], [7.76, 4.34, 6.69], [7.24, 7.65, 1.43], [10.32, 7.66, 6.59], [1.04, 10.94, 7.21]], "N": [[6.82, 5.53, 1.1], [8.69, 2.83, 0.49], [5.86, 9.18, 1.18], [7.65, 4.15, 9.07], [4.9, 0.17, 10.35], [4.22, 0.44, 1.99], [1.03, 1.97, 0.26], [5.6, 9.14, 8.33], [2.3, 10.07, 10.39], [4.97, 3.1, 10.81], [4.03, 7.96, 10.25]], "O": [[1.69, 3.88, 6.21], [10.57, 7.63, 9.88], [0.04, 10.47, 9.04], [2.8, 9.47, 4.33], [6.76, 1.04, 1.39], [10.93, 7.36, 4.71], [4.69, 0.54, 7.09], [3.69, 3.86, 8.13], [1.11, 6.83, 7.38], [0.36, 8.44, 2.43], [5.54, 8.45, 5.58], [4.09, 6.69, 7.45], [3.07, 8.11, 1.98], [10.88, 9.56, 6.38], [2.66, 9.47, 7.42], [8.41, 6.48, 2.96], [7.09, 5.38, 5.17], [9.44, 5.55, 7.14], [8.55, 8.14, 5.53], [3.85, 5.36, 1.26], [6.49, 1.64, 8.82], [9.15, 8.33, 1.25], [1.65, 6.01, 2.8], [9.95, 2.26, 9.0], [7.6, 8.0, 10.32], [7.15, 3.63, 3.13], [0.02, 1.42, 6.42], [9.51, 5.34, 10.76], [7.5, 10.9, 6.61], [6.67, 6.7, 7.48], [0.95, 4.06, 9.15], [10.53, 10.51, 0.62], [1.72, 6.52, 10.87], [2.54, 0.66, 5.68], [10.03, 2.05, 3.23], [4.93, 0.06, 4.48], [2.99, 6.67, 5.04], [8.12, 10.73, 9.96], [5.31, 5.56, 9.64], [0.27, 4.18, 1.51], [9.82, 10.18, 3.63], [4.2, 4.6, 5.55], [6.05, 2.96, 6.8], [7.57, 0.8, 3.81], [7.35, 8.9, 3.2], [8.84, 2.9, 6.1], [2.56, 2.65, 3.39], [8.89, 8.44, 8.06], [5.38, 6.11, 3.55], [2.43, 1.23, 8.45], [1.26, 0.34, 2.64]], "Y": [[10.95, 6.48, 1.16], [3.55, 2.56, 6.37], [9.27, 0.68, 5.23], [3.4, 4.92, 3.4], [2.67, 2.91, 9.86], [1.76, 8.01, 9.27], [10.78, 3.44, 7.22], [8.54, 6.41, 9.03]]}}, "density": {"method": "The volume that VASP's r²SCAN+rVV10 gave after the learned potential's quench.", "known_error": "It was 4% from the measured density (root mean square) in 45 oxide glasses and dense films.", "g_per_cm3": 7.17}, "thermal_conductivity": {"method": "Calculated by the harmonic theory of Allen and Feldman, in r²SCAN+rVV10 without spin, by our plane-wave PAW DFT code. That relaxed the cell's atoms again at its volume, to 0.003 eV/Å, and found its force constants by perturbation theory, at 500 eV and Γ. They were interpolated to 4×4×4 wavevectors, with the long-ranged forces of the Born charges. A mode's diffusivity sums its couplings to the others by the heat flux, and we gave that sum's delta function a Gaussian's standard deviation of 1.2 meV, which is four spacings of the lower half of the modes. The modes have Bose–Einstein statistics, and the structure is frozen at every temperature. Anharmonicity, the long free paths of sound waves, any electrons' heat and a film's interfaces are left out.", "known_error": "It usually reads low, and it failed its check on films. For about 55 bulk oxide glasses at room temperature, it gave a median 0.8 of the measured value, and 0.65 to 1.1 for eight in ten. About a quarter of those were measured as diffusivities, which we multiplied by our own heat capacities. For 19 oxide and nitride films the median was 0.8 too, but that range was 0.5 to 1.6, and it predicted the changes between one laboratory's films no better than assuming none. In–Zn and In–Ga–Zn oxides read 0.45 to 0.75, and no oxide of Hf or Zr could be checked. Other temperatures are nearly unchecked, and the cold values can be much lower still, as Si₃N₄'s was at 100 K.", "cautions": ["Some of these results are doubtful; see the notes after them."], "at_300_k_w_per_m_k": 0.776, "along_x_y_and_z_at_300_k_w_per_m_k": [0.827, 0.727, 0.776], "by_temperature_w_per_m_k": {"100 K": 0.376, "150 K": 0.524, "200 K": 0.636, "250 K": 0.718, "300 K": 0.776, "400 K": 0.85, "500 K": 0.891, "600 K": 0.916}, "notes_on_the_results": {"cautions": ["In this cell, some interpolated modes away from Γ are imaginary, and are left out.", "In this cell, halving or doubling the Gaussian changes the value at 100 K by 11%."]}}, "dielectric_response": {"method": "Perturbation theory in r²SCAN+rVV10 by our DFT code, on a shifted 2×2×2 mesh, with the ions' part from the harmonic modes at Γ. One soft mode can dominate that part in a cell.", "known_error": "These weren't themselves checked against measurements. In 356 oxide cells both constants were a median 2% above those of a method in VASP, whose static constant erred by about 25% against measured oxides. That one was 1.6 to 1.8 times too high for five of nine films with much La or Zr, and only 0.4 to 0.6 of the four highest measured constants, those of Nb₂O₅, SrTa₂O₆, LaLuO₃ and a bismuth borate.", "electronic_dielectric_constant": 4.23, "static_dielectric_constant": 24.1, "mean_born_charges_e": {"Al": 2.74, "Hf": 4.64, "N": -2.76, "O": -2.41, "Y": 3.89}}, "run_times": ["r²SCAN+rVV10 relaxation, perturbation theory with a field and Allen–Feldman sums in our DFT code (100 atoms): 806 s on 16 vCPUs (AMD EPYC)."]}